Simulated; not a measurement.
{"formula": "Al2W3O12", "space_group": "Pbcn", "property": "the optical frequencies, with the atoms that move in each", "method": {"name": "lattice dynamics at Γ, starting from the crystal as relaxed in BEEF-vdW", "program": "VASP 6.6.1", "run_in": "BEEF-vdW", "as_run": ["VASP calculated the vibrations at Γ from displacements in BEEF-vdW, for the relaxed crystal."], "in_general": "The harmonic frequencies at the zone centre of the primitive cell are calculated in the ground state's own method and magnetic order, for a metal or an insulator. They leave out the longitudinal shift, anharmonicity and the rest of the zone, so they can't show that a crystal is stable. Against 15 or more crystals' measurements, r²SCAN's and HSE06's highest frequency was typically 2 or 3% off, more if soft. Our DFT code gives the force constants, or VASP the forces on displaced atoms, from which our own scripts take them. The scripts impose the crystal's symmetry and the acoustic sum rule, and find the modes."}, "notes": ["VASP calculated the vibrations at Γ from displacements in BEEF-vdW, for the relaxed crystal."], "values": {"lowest_optical_vibration_at_Γ_in_cm⁻¹": 30, "highest_vibration_at_Γ_without_the_longitudinal_shift_in_cm⁻¹": 1019}, "structure": {"cell": {"a": 12.796, "b": 9.186, "c": 9.267}, "sites": [["Al", "8d", 0.1194, 0.2503, 0.0337], ["W", "4c", 0, 0.5266, 0.25], ["W", "8d", 0.1446, 0.1053, 0.3836], ["O", "8d", 0.0217, 0.1825, 0.4312], ["O", "8d", 0.0677, 0.3625, 0.8769], ["O", "8d", 0.093, 0.4133, 0.16], ["O", "8d", 0.1404, 0.0872, 0.9102], ["O", "8d", 0.1674, 0.1404, 0.1964], ["O", "8d", 0.2439, 0.1842, 0.4941]], "relaxed_in": "BEEF-vdW", "starting_structure": "a calculated one from the Materials Project"}, "notes_on_the_results": {"notes": ["Optical vibrations at Γ in cm⁻¹, each with the element that has the largest share of its kinetic energy: 30 (86% O), 55 (54% O), 55 (60% W), 57 (65% W), 62 (64% W), 67 (62% W), 67 (63% W), 70 (54% W), 71 (56% W), 74 (58% W), 75 (63% W), 78 (72% W), 88 (87% O), 89 (78% O), 89 (61% O), 89 (62% W), 91 (56% O), 91 (71% W), 92 (66% W), 98 (66% W), 100 (65% O), 100 (65% W), 104 (70% O), 105 (69% W), 109 (56% W), 110 (75% W), 117 (58% O), 117 (52% W), 118 (75% W), 118 (74% W), 123 (74% W), 124 (79% W), 125 (63% W), 127 (51% W), 129 (64% W), 129 (78% W), 130 (72% W), 146 (74% O), 150 (66% W), 153 (74% O), 153 (94% O), 154 (52% O), 156 (60% W), 156 (63% W), 157 (69% O), 167 (85% O), 176 (71% O), 187 (77% O), 188 (88% O), 188 (83% O), 193 (84% O), 200 (87% O), 203 (80% O), 204 (76% O), 208 (74% O), 214 (90% O), 218 (90% O), 218 (83% O), 219 (85% O), 220 (80% O), 229 (89% O), 232 (90% O), 236 (85% O), 238 (90% O), 241 (91% O), 259 (78% O), 259 (95% O), 264 (81% O), 264 (96% O), 265 (74% O), 268 (73% O), 272 (89% O), 273 (81% O), 274 (80% O), 279 (90% O), 279 (78% O), 281 (77% O), 284 (85% O), 285 (77% O), 285 (85% O), 288 (76% O), 289 (77% O), 289 (79% O), 292 (86% O), 293 (89% O), 294 (88% O), 295 (89% O), 300 (86% O), 301 (85% O), 303 (92% O), 307 (80% O), 308 (76% O), 311 (87% O), 314 (91% O), 320 (89% O), 322 (71% O), 324 (83% O), 325 (87% O), 330 (86% O), 330 (76% O), 334 (91% O), 336 (85% O), 336 (85% O), 337 (72% O), 339 (80% O), 343 (67% O), 343 (90% O), 345 (84% O), 350 (84% O), 351 (67% O), 353 (96% O), 353 (74% O), 355 (83% O), 358 (95% O), 358 (65% O), 362 (85% O), 364 (93% O), 368 (63% O), 373 (83% O), 374 (65% O), 376 (71% O), 376 (92% O), 376 (78% O), 379 (76% O), 380 (78% O), 382 (91% O), 385 (97% O), 386 (66% O), 390 (65% O), 392 (64% Al), 394 (64% Al), 396 (51% Al), 398 (56% Al), 401 (54% Al), 402 (57% Al), 402 (52% O), 403 (53% Al), 405 (57% O), 407 (64% O), 408 (50% Al), 409 (54% O), 411 (50% O), 417 (51% O), 426 (51% O), 430 (50% Al), 440 (71% Al), 442 (72% Al), 442 (48% Al), 445 (62% Al), 446 (70% Al), 475 (68% Al), 485 (71% Al), 487 (71% Al), 804 (89% O), 807 (89% O), 808 (89% O), 810 (89% O), 811 (89% O), 815 (89% O), 818 (89% O), 819 (89% O), 819 (89% O), 820 (89% O), 830 (89% O), 852 (89% O), 856 (90% O), 857 (90% O), 861 (90% O), 862 (90% O), 865 (90% O), 867 (90% O), 868 (90% O), 869 (90% O), 869 (90% O), 872 (90% O), 873 (90% O), 874 (91% O), 874 (90% O), 882 (91% O), 884 (91% O), 884 (91% O), 884 (91% O), 959 (92% O), 959 (95% O), 964 (96% O), 977 (97% O), 982 (97% O), 992 (97% O), 993 (97% O), 993 (95% O), 995 (98% O), 997 (98% O), 1000 (97% O), 1002 (94% O), 1002 (98% O), 1004 (92% O), 1011 (96% O), 1011 (97% O), 1014 (98% O), 1015 (95% O), 1019 (100% O). In a polar crystal these are the transverse frequencies.", "Each element's frequency in cm⁻¹, if one of its atoms moved in every primitive cell, all in step, with the other atoms held, as a root mean square over sites and directions: Al 386, W 310 and O 560. The root mean square of all the frequencies at Γ, with the three acoustic ones as zero, is 506 cm⁻¹."]}, "run_times": {"this_calculation": ["VASP, BEEF-vdW forces in one displaced cell for Γ phonons, 51 runs (68 atoms, 8 k-points): 22 to 55 min each on 16 vCPUs, summing to 26 h."]}}